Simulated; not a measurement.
{"series": "XPS shifts: perfect cells of amorphous Ga–Zn oxide (Ga:Zn = 1:2)", "what_changes": "the cell, or the atom", "about": "These values are gathered from the members' own records, and the series may have further members that aren't given here. A pair of members is compared in the methods that have both. The methods disagree on it if two put it in opposite orders, each by more than any stated margin, and it's otherwise too close to tell if one is within that margin. Signs are counted likewise. A percentage is null where the mean size is within the margin. Agreement between methods doesn't show that they're right.", "quantities": [{"quantity": "the binding energy of O 1s less Ga 2p's, less the same in crystalline β-Ga₂O₃, in eV", "methods_and_checks": ["Plane-wave PAW DFT in VASP 6.6.1, with the potentials In_d, Ga_d_GW, Zn, O and H, at 450 eV, in a periodic amorphous cell of about 72 metal atoms, made self-consistent at the one k-point (¼, ¼, ¼). Each run begins with a rough one in PBEsol, which in a charged cell gives a BRMIX warning, as it starts from neutral atoms. Every run is a single point at a structure that r²SCAN relaxed in our DFT code, in a cell that a learned potential had quenched. r²SCAN and LAK are meta-GGAs, and HSE06 is a screened hybrid. A shift is a core electron's binding energy, as XPS sees it, less its element's mean in the perfect cell. An initial-state shift has no hole, and is that of the depth of r²SCAN's 1s level, for the metals too. A shift with the hole comes from the cost in total energy of taking an electron from one atom's O 1s, In 3d, Ga 2p or Zn 2p shell and out of the cell, while the valence electrons relax, without spin, and the atoms and the other core electrons are held. That cost less the 1s level's depth is set against its mean over eight O, or two atoms of that metal, drawn at random from the perfect cell, and the difference is added to the initial-state shift. So a cell's drawn atoms of one element have the same mean shift in every method, and the methods' agreement on the metals is partly by construction. The crystals were relaxed in r²SCAN in VASP, and then run likewise. In, Ga and Zn count as bonded to O within 2.65, 2.35 and 2.5 Å, and to H within 2.45, 2.2 and 2.25, and H to O within 1.3. An initial-state shift can have the wrong sign beside a defect: in our first 450 or so defects, r²SCAN's hole added 0.4 to 1.0 eV at a hydroxyl, and took 0.3 to 1.0 eV from a metal with trapped electrons, 0.2 ± 0.1 from a hydride's metal and 0.1 ± 0.2 from an O beside a vacancy. Beside a charged defect that was alone, with no free carriers, the shifts would be roughly 0.2 eV higher for each positive charge and lower for each negative one, which can be 100% of them, and that isn't added. The few drawn atoms leave the zero of the shifts with a hole unsure by about 0.04 eV, or 8% of a shift of 0.5 eV. In five defects' cells, a cutoff of 600 eV or four k-points moved r²SCAN's shifts by at most 0.01 eV, or 2% of their mean size. Between gases, such shifts were within about 5% of those of PySCF with all electrons, though each metal had only two or three gases. No larger cell was tried, and no second code has repeated a film. Against hydroxyls' measured O 1s shifts in eight crystalline hydroxides and oxyhydroxides, r²SCAN's were 14% (0.16 eV) off on average, mostly too small, which passes our bar of 25%. LAK's and HSE06's were 12% off. In amorphous InGaZnO₄, ZnGa₂O₄ and ZnAl₂O₄, seven separations of O 1s from a metal's line, less the same in that metal's own oxide, were 92% (0.23 eV) off in r²SCAN, which misses that bar, though the sources themselves scatter by 0.1 to 0.3 eV. The shifts of metal–metal bonds in GaSe and InSe had the right sign and were 33% too small, but are too few for a test. No shift at a vacancy or a hydride was checked."], "members": [{"member": "cell 1", "r²SCAN": -0.09, "LAK": -0.1, "HSE06": -0.09}, {"member": "cell 2", "r²SCAN": -0.19, "LAK": -0.15, "HSE06": -0.18}, {"member": "cell 3", "r²SCAN": -0.1, "LAK": -0.07, "HSE06": -0.12}, {"member": "cell 4", "r²SCAN": -0.02, "LAK": -0.04, "HSE06": -0.04}, {"member": "cell 5", "r²SCAN": -0.05, "LAK": -0.01, "HSE06": -0.05}, {"member": "cell 6", "r²SCAN": -0.15, "LAK": -0.13, "HSE06": -0.18}, {"member": "cell 7", "r²SCAN": -0.21, "LAK": -0.21, "HSE06": -0.23}], "agreement": {"margin": 0.05, "all methods": {"on_each_member's_sign": {"agree": 5, "disagree": 0, "too_close_to_tell": 2}, "on_each_pair's_order": {"agree": 9, "disagree": 0, "too_close_to_tell": 12}}, "LAK against r²SCAN": {"on_each_member's_sign": {"agree": 5, "disagree": 0, "too_close_to_tell": 2}, "on_each_pair's_order": {"agree": 11, "disagree": 0, "too_close_to_tell": 10}, "mean_difference": 0.0143, "mean_absolute_difference_as_percent_of_the_mean_size": 19.8, "mean_absolute_difference_in_changes_between_members_as_percent_of_their_mean_size": 34.1}, "HSE06 against r²SCAN": {"on_each_member's_sign": {"agree": 5, "disagree": 0, "too_close_to_tell": 2}, "on_each_pair's_order": {"agree": 12, "disagree": 0, "too_close_to_tell": 9}, "mean_difference": -0.0114, "mean_absolute_difference_as_percent_of_the_mean_size": 12.3, "mean_absolute_difference_in_changes_between_members_as_percent_of_their_mean_size": 19.8}}}, {"quantity": "the binding energy of O 1s less Zn 2p's, less the same in crystalline ZnO, in eV", "methods_and_checks": ["Plane-wave PAW DFT in VASP 6.6.1, with the potentials In_d, Ga_d_GW, Zn, O and H, at 450 eV, in a periodic amorphous cell of about 72 metal atoms, made self-consistent at the one k-point (¼, ¼, ¼). Each run begins with a rough one in PBEsol, which in a charged cell gives a BRMIX warning, as it starts from neutral atoms. Every run is a single point at a structure that r²SCAN relaxed in our DFT code, in a cell that a learned potential had quenched. r²SCAN and LAK are meta-GGAs, and HSE06 is a screened hybrid. A shift is a core electron's binding energy, as XPS sees it, less its element's mean in the perfect cell. An initial-state shift has no hole, and is that of the depth of r²SCAN's 1s level, for the metals too. A shift with the hole comes from the cost in total energy of taking an electron from one atom's O 1s, In 3d, Ga 2p or Zn 2p shell and out of the cell, while the valence electrons relax, without spin, and the atoms and the other core electrons are held. That cost less the 1s level's depth is set against its mean over eight O, or two atoms of that metal, drawn at random from the perfect cell, and the difference is added to the initial-state shift. So a cell's drawn atoms of one element have the same mean shift in every method, and the methods' agreement on the metals is partly by construction. The crystals were relaxed in r²SCAN in VASP, and then run likewise. In, Ga and Zn count as bonded to O within 2.65, 2.35 and 2.5 Å, and to H within 2.45, 2.2 and 2.25, and H to O within 1.3. An initial-state shift can have the wrong sign beside a defect: in our first 450 or so defects, r²SCAN's hole added 0.4 to 1.0 eV at a hydroxyl, and took 0.3 to 1.0 eV from a metal with trapped electrons, 0.2 ± 0.1 from a hydride's metal and 0.1 ± 0.2 from an O beside a vacancy. Beside a charged defect that was alone, with no free carriers, the shifts would be roughly 0.2 eV higher for each positive charge and lower for each negative one, which can be 100% of them, and that isn't added. The few drawn atoms leave the zero of the shifts with a hole unsure by about 0.04 eV, or 8% of a shift of 0.5 eV. In five defects' cells, a cutoff of 600 eV or four k-points moved r²SCAN's shifts by at most 0.01 eV, or 2% of their mean size. Between gases, such shifts were within about 5% of those of PySCF with all electrons, though each metal had only two or three gases. No larger cell was tried, and no second code has repeated a film. Against hydroxyls' measured O 1s shifts in eight crystalline hydroxides and oxyhydroxides, r²SCAN's were 14% (0.16 eV) off on average, mostly too small, which passes our bar of 25%. LAK's and HSE06's were 12% off. In amorphous InGaZnO₄, ZnGa₂O₄ and ZnAl₂O₄, seven separations of O 1s from a metal's line, less the same in that metal's own oxide, were 92% (0.23 eV) off in r²SCAN, which misses that bar, though the sources themselves scatter by 0.1 to 0.3 eV. The shifts of metal–metal bonds in GaSe and InSe had the right sign and were 33% too small, but are too few for a test. No shift at a vacancy or a hydride was checked."], "members": [{"member": "cell 1", "r²SCAN": -0.19, "LAK": -0.18, "HSE06": -0.18}, {"member": "cell 2", "r²SCAN": -0.35, "LAK": -0.36, "HSE06": -0.34}, {"member": "cell 3", "r²SCAN": -0.1, "LAK": -0.06, "HSE06": -0.07}, {"member": "cell 4", "r²SCAN": -0.26, "LAK": -0.25, "HSE06": -0.27}, {"member": "cell 5", "r²SCAN": -0.19, "LAK": -0.15, "HSE06": -0.18}, {"member": "cell 6", "r²SCAN": -0.2, "LAK": -0.19, "HSE06": -0.19}, {"member": "cell 7", "r²SCAN": -0.31, "LAK": -0.32, "HSE06": -0.3}], "agreement": {"margin": 0.05, "all methods": {"on_each_member's_sign": {"agree": 7, "disagree": 0}, "on_each_pair's_order": {"agree": 16, "disagree": 0, "too_close_to_tell": 5}}, "LAK against r²SCAN": {"on_each_member's_sign": {"agree": 7, "disagree": 0}, "on_each_pair's_order": {"agree": 16, "disagree": 0, "too_close_to_tell": 5}, "mean_difference": 0.0129, "mean_absolute_difference_as_percent_of_the_mean_size": 8.1, "mean_absolute_difference_in_changes_between_members_as_percent_of_their_mean_size": 23.6}, "HSE06 against r²SCAN": {"on_each_member's_sign": {"agree": 7, "disagree": 0}, "on_each_pair's_order": {"agree": 16, "disagree": 0, "too_close_to_tell": 5}, "mean_difference": 0.01, "mean_absolute_difference_as_percent_of_the_mean_size": 5.6, "mean_absolute_difference_in_changes_between_members_as_percent_of_their_mean_size": 11.3}}}, {"quantity": "the Ga 2p shift of an atom drawn at random, with the hole, in eV", "methods_and_checks": ["Plane-wave PAW DFT in VASP 6.6.1, with the potentials In_d, Ga_d_GW, Zn, O and H, at 450 eV, in a periodic amorphous cell of about 72 metal atoms, made self-consistent at the one k-point (¼, ¼, ¼). Each run begins with a rough one in PBEsol, which in a charged cell gives a BRMIX warning, as it starts from neutral atoms. Every run is a single point at a structure that r²SCAN relaxed in our DFT code, in a cell that a learned potential had quenched. r²SCAN and LAK are meta-GGAs, and HSE06 is a screened hybrid. A shift is a core electron's binding energy, as XPS sees it, less its element's mean in the perfect cell. An initial-state shift has no hole, and is that of the depth of r²SCAN's 1s level, for the metals too. A shift with the hole comes from the cost in total energy of taking an electron from one atom's O 1s, In 3d, Ga 2p or Zn 2p shell and out of the cell, while the valence electrons relax, without spin, and the atoms and the other core electrons are held. That cost less the 1s level's depth is set against its mean over eight O, or two atoms of that metal, drawn at random from the perfect cell, and the difference is added to the initial-state shift. So a cell's drawn atoms of one element have the same mean shift in every method, and the methods' agreement on the metals is partly by construction. The crystals were relaxed in r²SCAN in VASP, and then run likewise. In, Ga and Zn count as bonded to O within 2.65, 2.35 and 2.5 Å, and to H within 2.45, 2.2 and 2.25, and H to O within 1.3. An initial-state shift can have the wrong sign beside a defect: in our first 450 or so defects, r²SCAN's hole added 0.4 to 1.0 eV at a hydroxyl, and took 0.3 to 1.0 eV from a metal with trapped electrons, 0.2 ± 0.1 from a hydride's metal and 0.1 ± 0.2 from an O beside a vacancy. Beside a charged defect that was alone, with no free carriers, the shifts would be roughly 0.2 eV higher for each positive charge and lower for each negative one, which can be 100% of them, and that isn't added. The few drawn atoms leave the zero of the shifts with a hole unsure by about 0.04 eV, or 8% of a shift of 0.5 eV. In five defects' cells, a cutoff of 600 eV or four k-points moved r²SCAN's shifts by at most 0.01 eV, or 2% of their mean size. Between gases, such shifts were within about 5% of those of PySCF with all electrons, though each metal had only two or three gases. No larger cell was tried, and no second code has repeated a film. Against hydroxyls' measured O 1s shifts in eight crystalline hydroxides and oxyhydroxides, r²SCAN's were 14% (0.16 eV) off on average, mostly too small, which passes our bar of 25%. LAK's and HSE06's were 12% off. In amorphous InGaZnO₄, ZnGa₂O₄ and ZnAl₂O₄, seven separations of O 1s from a metal's line, less the same in that metal's own oxide, were 92% (0.23 eV) off in r²SCAN, which misses that bar, though the sources themselves scatter by 0.1 to 0.3 eV. The shifts of metal–metal bonds in GaSe and InSe had the right sign and were 33% too small, but are too few for a test. No shift at a vacancy or a hydride was checked."], "members": [{"member": "cell 1, Ga 15 (5 O)", "r²SCAN": 0.12, "LAK": 0.15, "HSE06": 0.13}, {"member": "cell 1, Ga 18 (4 O)", "r²SCAN": -0.05, "LAK": -0.07, "HSE06": -0.05}, {"member": "cell 2, Ga 1 (4 O)", "r²SCAN": -0.37, "LAK": -0.36, "HSE06": -0.36}, {"member": "cell 2, Ga 8 (4 O)", "r²SCAN": -0.61, "LAK": -0.62, "HSE06": -0.61}, {"member": "cell 3, Ga 18 (4 O)", "r²SCAN": -0.33, "LAK": -0.34, "HSE06": -0.35}, {"member": "cell 3, Ga 21 (4 O)", "r²SCAN": 0.31, "LAK": 0.31, "HSE06": 0.33}, {"member": "cell 4, Ga 14 (4 O)", "r²SCAN": 0.47, "LAK": 0.48, "HSE06": 0.48}, {"member": "cell 4, Ga 2 (4 O)", "r²SCAN": -0.1, "LAK": -0.12, "HSE06": -0.12}, {"member": "cell 5, Ga 14 (4 O)", "r²SCAN": -0.21, "LAK": -0.21, "HSE06": -0.2}, {"member": "cell 5, Ga 17 (4 O)", "r²SCAN": -0.33, "LAK": -0.33, "HSE06": -0.34}, {"member": "cell 6, Ga 21 (4 O)", "r²SCAN": 0.13, "LAK": 0.14, "HSE06": 0.14}, {"member": "cell 6, Ga 3 (4 O)", "r²SCAN": -0.18, "LAK": -0.2, "HSE06": -0.2}, {"member": "cell 7, Ga 18 (4 O)", "r²SCAN": 0.39, "LAK": 0.42, "HSE06": 0.41}, {"member": "cell 7, Ga 8 (4 O)", "r²SCAN": -0.08, "LAK": -0.1, "HSE06": -0.09}], "agreement": {"margin": 0.05, "all methods": {"on_each_member's_sign": {"agree": 13, "disagree": 0, "too_close_to_tell": 1}, "on_each_pair's_order": {"agree": 83, "disagree": 0, "too_close_to_tell": 8}}, "LAK against r²SCAN": {"on_each_member's_sign": {"agree": 13, "disagree": 0, "too_close_to_tell": 1}, "on_each_pair's_order": {"agree": 83, "disagree": 0, "too_close_to_tell": 8}, "mean_difference": -0.000714, "mean_absolute_difference_as_percent_of_the_mean_size": 5.2, "mean_absolute_difference_in_changes_between_members_as_percent_of_their_mean_size": 5.4}, "HSE06 against r²SCAN": {"on_each_member's_sign": {"agree": 13, "disagree": 0, "too_close_to_tell": 1}, "on_each_pair's_order": {"agree": 83, "disagree": 0, "too_close_to_tell": 8}, "mean_difference": 0.000714, "mean_absolute_difference_as_percent_of_the_mean_size": 4.6, "mean_absolute_difference_in_changes_between_members_as_percent_of_their_mean_size": 4.5}}}, {"quantity": "the O 1s shift of an atom drawn at random, with the hole, in eV", "methods_and_checks": ["Plane-wave PAW DFT in VASP 6.6.1, with the potentials In_d, Ga_d_GW, Zn, O and H, at 450 eV, in a periodic amorphous cell of about 72 metal atoms, made self-consistent at the one k-point (¼, ¼, ¼). Each run begins with a rough one in PBEsol, which in a charged cell gives a BRMIX warning, as it starts from neutral atoms. Every run is a single point at a structure that r²SCAN relaxed in our DFT code, in a cell that a learned potential had quenched. r²SCAN and LAK are meta-GGAs, and HSE06 is a screened hybrid. A shift is a core electron's binding energy, as XPS sees it, less its element's mean in the perfect cell. An initial-state shift has no hole, and is that of the depth of r²SCAN's 1s level, for the metals too. A shift with the hole comes from the cost in total energy of taking an electron from one atom's O 1s, In 3d, Ga 2p or Zn 2p shell and out of the cell, while the valence electrons relax, without spin, and the atoms and the other core electrons are held. That cost less the 1s level's depth is set against its mean over eight O, or two atoms of that metal, drawn at random from the perfect cell, and the difference is added to the initial-state shift. So a cell's drawn atoms of one element have the same mean shift in every method, and the methods' agreement on the metals is partly by construction. The crystals were relaxed in r²SCAN in VASP, and then run likewise. In, Ga and Zn count as bonded to O within 2.65, 2.35 and 2.5 Å, and to H within 2.45, 2.2 and 2.25, and H to O within 1.3. An initial-state shift can have the wrong sign beside a defect: in our first 450 or so defects, r²SCAN's hole added 0.4 to 1.0 eV at a hydroxyl, and took 0.3 to 1.0 eV from a metal with trapped electrons, 0.2 ± 0.1 from a hydride's metal and 0.1 ± 0.2 from an O beside a vacancy. Beside a charged defect that was alone, with no free carriers, the shifts would be roughly 0.2 eV higher for each positive charge and lower for each negative one, which can be 100% of them, and that isn't added. The few drawn atoms leave the zero of the shifts with a hole unsure by about 0.04 eV, or 8% of a shift of 0.5 eV. In five defects' cells, a cutoff of 600 eV or four k-points moved r²SCAN's shifts by at most 0.01 eV, or 2% of their mean size. Between gases, such shifts were within about 5% of those of PySCF with all electrons, though each metal had only two or three gases. No larger cell was tried, and no second code has repeated a film. Against hydroxyls' measured O 1s shifts in eight crystalline hydroxides and oxyhydroxides, r²SCAN's were 14% (0.16 eV) off on average, mostly too small, which passes our bar of 25%. LAK's and HSE06's were 12% off. In amorphous InGaZnO₄, ZnGa₂O₄ and ZnAl₂O₄, seven separations of O 1s from a metal's line, less the same in that metal's own oxide, were 92% (0.23 eV) off in r²SCAN, which misses that bar, though the sources themselves scatter by 0.1 to 0.3 eV. The shifts of metal–metal bonds in GaSe and InSe had the right sign and were 33% too small, but are too few for a test. No shift at a vacancy or a hydride was checked."], "members": [{"member": "cell 1, O 122 (Zn4)", "r²SCAN": -0.08, "LAK": -0.1, "HSE06": -0.1}, {"member": "cell 1, O 132 (Ga2Zn2)", "r²SCAN": 0.0, "LAK": 0.0, "HSE06": -0.01}, {"member": "cell 1, O 133 (GaZn2)", "r²SCAN": -0.76, "LAK": -0.79, "HSE06": -0.81}, {"member": "cell 1, O 135 (Ga2Zn)", "r²SCAN": 0.21, "LAK": 0.2, "HSE06": 0.21}, {"member": "cell 1, O 136 (Ga2Zn2)", "r²SCAN": 0.33, "LAK": 0.35, "HSE06": 0.34}, {"member": "cell 1, O 147 (Ga3)", "r²SCAN": 0.23, "LAK": 0.27, "HSE06": 0.26}, {"member": "cell 1, O 89 (GaZn3)", "r²SCAN": 0.54, "LAK": 0.55, "HSE06": 0.57}, {"member": "cell 1, O 98 (GaZn3)", "r²SCAN": 0.46, "LAK": 0.45, "HSE06": 0.48}, {"member": "cell 2, O 118 (GaZn2)", "r²SCAN": -0.03, "LAK": -0.01, "HSE06": -0.03}, {"member": "cell 2, O 125 (Ga2Zn2)", "r²SCAN": 0.32, "LAK": 0.34, "HSE06": 0.35}, {"member": "cell 2, O 137 (Zn4)", "r²SCAN": -0.01, "LAK": -0.02, "HSE06": -0.02}, {"member": "cell 2, O 138 (GaZn2)", "r²SCAN": -0.59, "LAK": -0.57, "HSE06": -0.62}, {"member": "cell 2, O 140 (GaZn2)", "r²SCAN": -0.45, "LAK": -0.46, "HSE06": -0.48}, {"member": "cell 2, O 152 (GaZn3)", "r²SCAN": 0.22, "LAK": 0.22, "HSE06": 0.24}, {"member": "cell 2, O 155 (GaZn3)", "r²SCAN": 0.36, "LAK": 0.35, "HSE06": 0.39}, {"member": "cell 2, O 86 (GaZn3)", "r²SCAN": -0.01, "LAK": -0.04, "HSE06": -0.03}, {"member": "cell 3, O 106 (GaZn3)", "r²SCAN": 0.11, "LAK": 0.1, "HSE06": 0.11}, {"member": "cell 3, O 112 (Ga2Zn)", "r²SCAN": 0.07, "LAK": 0.09, "HSE06": 0.07}, {"member": "cell 3, O 114 (GaZn3)", "r²SCAN": 0.23, "LAK": 0.22, "HSE06": 0.25}, {"member": "cell 3, O 130 (Ga3)", "r²SCAN": 1.04, "LAK": 1.08, "HSE06": 1.09}, {"member": "cell 3, O 133 (GaZn3)", "r²SCAN": -0.52, "LAK": -0.57, "HSE06": -0.56}, {"member": "cell 3, O 143 (GaZn2)", "r²SCAN": -0.66, "LAK": -0.67, "HSE06": -0.71}, {"member": "cell 3, O 144 (Ga2Zn)", "r²SCAN": -0.09, "LAK": -0.08, "HSE06": -0.09}, {"member": "cell 3, O 97 (Ga2Zn)", "r²SCAN": 0.04, "LAK": 0.05, "HSE06": 0.05}, {"member": "cell 4, O 117 (Zn4)", "r²SCAN": -0.22, "LAK": -0.23, "HSE06": -0.23}, {"member": "cell 4, O 130 (Zn3)", "r²SCAN": -0.82, "LAK": -0.83, "HSE06": -0.86}, {"member": "cell 4, O 133 (Ga2Zn)", "r²SCAN": -0.14, "LAK": -0.12, "HSE06": -0.12}, {"member": "cell 4, O 136 (Ga2Zn)", "r²SCAN": -0.49, "LAK": -0.47, "HSE06": -0.5}, {"member": "cell 4, O 150 (GaZn2)", "r²SCAN": -0.16, "LAK": -0.13, "HSE06": -0.16}, {"member": "cell 4, O 154 (Ga2Zn)", "r²SCAN": 0.14, "LAK": 0.14, "HSE06": 0.17}, {"member": "cell 4, O 87 (GaZn3)", "r²SCAN": 0.12, "LAK": 0.11, "HSE06": 0.15}, {"member": "cell 4, O 97 (GaZn3)", "r²SCAN": -0.5, "LAK": -0.54, "HSE06": -0.54}, {"member": "cell 5, O 105 (GaZn2)", "r²SCAN": -0.73, "LAK": -0.74, "HSE06": -0.77}, {"member": "cell 5, O 117 (GaZn2)", "r²SCAN": 0.04, "LAK": 0.08, "HSE06": 0.04}, {"member": "cell 5, O 141 (Ga2Zn)", "r²SCAN": 0.27, "LAK": 0.29, "HSE06": 0.3}, {"member": "cell 5, O 143 (GaZn3)", "r²SCAN": 0.33, "LAK": 0.31, "HSE06": 0.35}, {"member": "cell 5, O 144 (GaZn2)", "r²SCAN": 0.03, "LAK": 0.03, "HSE06": 0.02}, {"member": "cell 5, O 79 (GaZn3)", "r²SCAN": -0.1, "LAK": -0.11, "HSE06": -0.12}, {"member": "cell 5, O 85 (GaZn2)", "r²SCAN": 0.07, "LAK": 0.03, "HSE06": 0.08}, {"member": "cell 5, O 93 (Ga2Zn)", "r²SCAN": 0.15, "LAK": 0.17, "HSE06": 0.16}, {"member": "cell 6, O 107 (Ga2Zn)", "r²SCAN": 0.08, "LAK": 0.09, "HSE06": 0.1}, {"member": "cell 6, O 110 (GaZn3)", "r²SCAN": 0.48, "LAK": 0.47, "HSE06": 0.5}, {"member": "cell 6, O 115 (GaZn2)", "r²SCAN": -0.37, "LAK": -0.37, "HSE06": -0.39}, {"member": "cell 6, O 122 (Zn3)", "r²SCAN": -0.77, "LAK": -0.78, "HSE06": -0.84}, {"member": "cell 6, O 132 (Zn4)", "r²SCAN": -0.19, "LAK": -0.22, "HSE06": -0.21}, {"member": "cell 6, O 83 (GaZn3)", "r²SCAN": 0.85, "LAK": 0.85, "HSE06": 0.88}, {"member": "cell 6, O 86 (Ga2Zn2)", "r²SCAN": -0.18, "LAK": -0.17, "HSE06": -0.17}, {"member": "cell 6, O 88 (Ga2Zn)", "r²SCAN": 0.57, "LAK": 0.6, "HSE06": 0.61}, {"member": "cell 7, O 115 (Zn4)", "r²SCAN": -0.43, "LAK": -0.46, "HSE06": -0.47}, {"member": "cell 7, O 137 (Zn4)", "r²SCAN": 0.34, "LAK": 0.34, "HSE06": 0.34}, {"member": "cell 7, O 145 (Ga2Zn2)", "r²SCAN": 0.9, "LAK": 0.91, "HSE06": 0.94}, {"member": "cell 7, O 146 (GaZn3)", "r²SCAN": 0.19, "LAK": 0.18, "HSE06": 0.18}, {"member": "cell 7, O 150 (Ga2Zn)", "r²SCAN": 0.26, "LAK": 0.29, "HSE06": 0.29}, {"member": "cell 7, O 73 (GaZn3)", "r²SCAN": -0.27, "LAK": -0.25, "HSE06": -0.27}, {"member": "cell 7, O 76 (GaZn3)", "r²SCAN": -0.11, "LAK": -0.13, "HSE06": -0.12}, {"member": "cell 7, O 96 (GaZn3)", "r²SCAN": 0.33, "LAK": 0.32, "HSE06": 0.31}], "agreement": {"margin": 0.05, "all methods": {"on_each_member's_sign": {"agree": 48, "disagree": 0, "too_close_to_tell": 8}, "on_each_pair's_order": {"agree": 1392, "disagree": 0, "too_close_to_tell": 148}}, "LAK against r²SCAN": {"on_each_member's_sign": {"agree": 48, "disagree": 0, "too_close_to_tell": 8}, "on_each_pair's_order": {"agree": 1397, "disagree": 0, "too_close_to_tell": 143}, "mean_difference": -0.000179, "mean_absolute_difference_as_percent_of_the_mean_size": 5.3, "mean_absolute_difference_in_changes_between_members_as_percent_of_their_mean_size": 5.0}, "HSE06 against r²SCAN": {"on_each_member's_sign": {"agree": 49, "disagree": 0, "too_close_to_tell": 7}, "on_each_pair's_order": {"agree": 1411, "disagree": 0, "too_close_to_tell": 129}, "mean_difference": -0.000536, "mean_absolute_difference_as_percent_of_the_mean_size": 6.7, "mean_absolute_difference_in_changes_between_members_as_percent_of_their_mean_size": 6.5}}}, {"quantity": "the Zn 2p shift of an atom drawn at random, with the hole, in eV", "methods_and_checks": ["Plane-wave PAW DFT in VASP 6.6.1, with the potentials In_d, Ga_d_GW, Zn, O and H, at 450 eV, in a periodic amorphous cell of about 72 metal atoms, made self-consistent at the one k-point (¼, ¼, ¼). Each run begins with a rough one in PBEsol, which in a charged cell gives a BRMIX warning, as it starts from neutral atoms. Every run is a single point at a structure that r²SCAN relaxed in our DFT code, in a cell that a learned potential had quenched. r²SCAN and LAK are meta-GGAs, and HSE06 is a screened hybrid. A shift is a core electron's binding energy, as XPS sees it, less its element's mean in the perfect cell. An initial-state shift has no hole, and is that of the depth of r²SCAN's 1s level, for the metals too. A shift with the hole comes from the cost in total energy of taking an electron from one atom's O 1s, In 3d, Ga 2p or Zn 2p shell and out of the cell, while the valence electrons relax, without spin, and the atoms and the other core electrons are held. That cost less the 1s level's depth is set against its mean over eight O, or two atoms of that metal, drawn at random from the perfect cell, and the difference is added to the initial-state shift. So a cell's drawn atoms of one element have the same mean shift in every method, and the methods' agreement on the metals is partly by construction. The crystals were relaxed in r²SCAN in VASP, and then run likewise. In, Ga and Zn count as bonded to O within 2.65, 2.35 and 2.5 Å, and to H within 2.45, 2.2 and 2.25, and H to O within 1.3. An initial-state shift can have the wrong sign beside a defect: in our first 450 or so defects, r²SCAN's hole added 0.4 to 1.0 eV at a hydroxyl, and took 0.3 to 1.0 eV from a metal with trapped electrons, 0.2 ± 0.1 from a hydride's metal and 0.1 ± 0.2 from an O beside a vacancy. Beside a charged defect that was alone, with no free carriers, the shifts would be roughly 0.2 eV higher for each positive charge and lower for each negative one, which can be 100% of them, and that isn't added. The few drawn atoms leave the zero of the shifts with a hole unsure by about 0.04 eV, or 8% of a shift of 0.5 eV. In five defects' cells, a cutoff of 600 eV or four k-points moved r²SCAN's shifts by at most 0.01 eV, or 2% of their mean size. Between gases, such shifts were within about 5% of those of PySCF with all electrons, though each metal had only two or three gases. No larger cell was tried, and no second code has repeated a film. Against hydroxyls' measured O 1s shifts in eight crystalline hydroxides and oxyhydroxides, r²SCAN's were 14% (0.16 eV) off on average, mostly too small, which passes our bar of 25%. LAK's and HSE06's were 12% off. In amorphous InGaZnO₄, ZnGa₂O₄ and ZnAl₂O₄, seven separations of O 1s from a metal's line, less the same in that metal's own oxide, were 92% (0.23 eV) off in r²SCAN, which misses that bar, though the sources themselves scatter by 0.1 to 0.3 eV. The shifts of metal–metal bonds in GaSe and InSe had the right sign and were 33% too small, but are too few for a test. No shift at a vacancy or a hydride was checked."], "members": [{"member": "cell 1, Zn 28 (4 O)", "r²SCAN": 0.34, "LAK": 0.33, "HSE06": 0.35}, {"member": "cell 1, Zn 47 (4 O)", "r²SCAN": 0.17, "LAK": 0.18, "HSE06": 0.16}, {"member": "cell 2, Zn 27 (5 O)", "r²SCAN": 0.01, "LAK": 0.05, "HSE06": 0.01}, {"member": "cell 2, Zn 56 (4 O)", "r²SCAN": -0.04, "LAK": -0.08, "HSE06": -0.03}, {"member": "cell 3, Zn 41 (4 O)", "r²SCAN": 0.01, "LAK": 0.01, "HSE06": 0.04}, {"member": "cell 3, Zn 47 (4 O)", "r²SCAN": -0.57, "LAK": -0.58, "HSE06": -0.6}, {"member": "cell 4, Zn 30 (5 O)", "r²SCAN": -0.14, "LAK": -0.12, "HSE06": -0.15}, {"member": "cell 4, Zn 68 (3 O)", "r²SCAN": 0.34, "LAK": 0.33, "HSE06": 0.36}, {"member": "cell 5, Zn 67 (4 O)", "r²SCAN": 0.2, "LAK": 0.23, "HSE06": 0.19}, {"member": "cell 5, Zn 69 (3 O)", "r²SCAN": 0.28, "LAK": 0.25, "HSE06": 0.28}, {"member": "cell 6, Zn 29 (4 O)", "r²SCAN": 0.56, "LAK": 0.58, "HSE06": 0.58}, {"member": "cell 6, Zn 59 (4 O)", "r²SCAN": -0.07, "LAK": -0.09, "HSE06": -0.09}, {"member": "cell 7, Zn 60 (5 O)", "r²SCAN": 0.29, "LAK": 0.32, "HSE06": 0.29}, {"member": "cell 7, Zn 70 (4 O)", "r²SCAN": 0.18, "LAK": 0.14, "HSE06": 0.18}], "agreement": {"margin": 0.05, "all methods": {"on_each_member's_sign": {"agree": 11, "disagree": 0, "too_close_to_tell": 3}, "on_each_pair's_order": {"agree": 77, "disagree": 0, "too_close_to_tell": 14}}, "LAK against r²SCAN": {"on_each_member's_sign": {"agree": 11, "disagree": 0, "too_close_to_tell": 3}, "on_each_pair's_order": {"agree": 77, "disagree": 0, "too_close_to_tell": 14}, "mean_difference": -0.000714, "mean_absolute_difference_as_percent_of_the_mean_size": 9.7, "mean_absolute_difference_in_changes_between_members_as_percent_of_their_mean_size": 10.2}, "HSE06 against r²SCAN": {"on_each_member's_sign": {"agree": 11, "disagree": 0, "too_close_to_tell": 3}, "on_each_pair's_order": {"agree": 80, "disagree": 0, "too_close_to_tell": 11}, "mean_difference": 0.000714, "mean_absolute_difference_as_percent_of_the_mean_size": 5.3, "mean_absolute_difference_in_changes_between_members_as_percent_of_their_mean_size": 6.2}}}]}